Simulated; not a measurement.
{"formula": "IrSb3", "space_group": "Im-3", "property": "relaxed structure and ground state", "method": {"name": "rev-vdW-DF2", "program": "VASP 6.6.1", "in_general": "The crystal is relaxed with density functional theory in VASP, a plane-wave PAW code, using rev-vdW-DF2, a nonlocal van der Waals functional, with spin. DFT starts from a learned potential's guess (PET-MAD or PET-OMat) where that lies near the starting structure, and from the starting structure too where the guess goes far. A few collinear magnetic orders are tried wherever a moment survives, and the relaxation keeps the starting symmetry unless such an order lowers it. All this is at 0 K, for perfectly ordered crystals, without zero-point energy, spin–orbit coupling or a Hubbard U. VASP gives the energies, forces and stresses, and our own optimiser moves the atoms and the cell, with the stress corrected for the finite cutoff."}, "structure": {"cell": {"a": 9.359}, "sites": [["Ir", "8c", 0.25, 0.25, 0.25], ["Sb", "24g", 0, 0.1537, 0.3397]], "relaxed_in": "rev-vdW-DF2", "starting_structure": "a measured one from the Crystallography Open Database", "before_relaxation": {"space_group": "Im-3", "cell": {"a": 9.249}, "sites": [["Ir", "8c", 0.25, 0.25, 0.25], ["Sb", "24g", 0, 0.157, 0.343]]}}, "values": {"volume_Å3_per_atom": 25.62, "density_g_per_cm3": 9.03, "formation_energy_eV_per_atom": -0.285, "band_gap_eV": 0.0, "magnetic_order": "none"}, "measured": ["Measured at an unlisted temperature: a = 9.249 Å (Kjekshus and Pedersen, Acta Crystallographica 14, 1065, 1961; COD 2310426). The relaxed volume is 3.6% larger. In the measured cell, the relaxed fractional coordinates put every atom within 0.05 Å of its measured place."], "notes_on_the_results": {"notes": ["Relaxed IrSb₃: space group Im-3, 16 atoms in the primitive cell, 25.62 Å³ per atom, 9.03 g/cm³", "Neighbours: Ir has 6 Sb at 2.64 Å [octahedron, angles 85 to 95°]. Sb has 2 Ir at 2.64 Å and 2 Sb at 2.88 and 3.00 Å.", "Formation energy: −0.285 eV per atom, from fcc Ir (space group Fm-3m) and rhombohedral Sb (space group R-3m).", "Magnetism: no moments survive from a start with parallel spins.", "Band gap (rev-vdW-DF2): none, or under 0.05 eV, as the valence and conduction bands touch or nearly do. They are at most 0.03 eV apart, and the search goes no further. The density of states at the Fermi level, averaged over about 0.1 eV, is under 0.02 per eV per atom."]}, "run_times": {"this_calculation": ["VASP, rev-vdW-DF2 single point, 2 runs (16 atoms): 97 s (3×3×3 k-mesh, spin-polarised, light settings) and 2.2 min (5×5×5 k-mesh) on 32 vCPUs (AMD EPYC).", "The learned potential PET-OMat, finite-difference Hessian to precondition DFT's relaxation (16 atoms): 10 s on 4 vCPUs (AMD EPYC).", "VASP, rev-vdW-DF2 relaxation (16 atoms, 4×4×4 k-mesh, 3 steps): 4.2 min on 32 vCPUs (AMD EPYC).", "VASP, rev-vdW-DF2 single point with band energies (16 atoms, 5×5×5 k-mesh, bands at 85 k-points): 14 min on 32 vCPUs (AMD EPYC).", "Together these used 12 vCPU-hours."]}}